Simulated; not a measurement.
{"formula": "CdC2O4", "space_group": "P2_1/c", "property": "phonon spectrum", "method": {"name": "harmonic phonons by finite displacements in r²SCAN", "program": "The DFT code for the forces and phonopy 4.13 for the interpolation, with our own scripts for the force constants and sums", "known_error": "In our tests of r²SCAN on insulators without moments, the highest optical frequency at Γ, without any longitudinal shift, was typically 1.3% from the measured one (91 crystals) and the entropy at 298 K 1.2% (62), with nine in ten within about 6 and 4%, but one soft polar mode was 30% too low."}, "notes": ["The force constants are from frozen waves at 8 distinct wavevectors, on a superlattice that is at least 10 Å across.", "The LO–TO splitting is from Born charges and ε∞ found by perturbation theory with r²SCAN.", "The optical frequencies at Γ are without the shift of the longitudinal modes.", "The sums over the modes are given whether or not the crystal survives to each temperature, and leave out anharmonicity and thermal expansion.", "An instability between the calculated wavevectors could be missed, as could a weak one to a uniform strain.", "The Debye temperature is that of a Debye spectrum with the same mean frequency, and can lie far from the usual one, which rests on the sound waves.", "The dispersion's lines are in the reciprocal axes of the conventional cell, and run from Γ up to the wave that doubles the primitive cell. A point with * is interpolated, which is least sure for the lowest branches, and can make a real mode imaginary. At ζ = 0 the longitudinal modes have their shift for that direction.", "Wavevectors q are in the reciprocal axes of the conventional cell.", "The remaining notes are on the crystal's structure and ground state.", "The gap in r²SCAN is typically 20 to 30% too narrow, by our tests."], "values": {"has_imaginary_modes": false, "highest_frequency_cm-1": 1741, "optical_frequencies_at_gamma_cm-1": [82, 88, 94, 105, 123, 128, 170, 182, 184, 192, 196, 217, 226, 245, 250, 262, 282, 436, 444, 508, 514, 524, 542, 603, 612, 793, 797, 832, 836, 906, 909, 1335, 1341, 1454, 1470, 1608, 1611, 1622, 1627], "highest_longitudinal_frequency_at_gamma_cm-1": 1741, "frequencies_at_zone_boundary_cm-1": {"q = (1/2, 0, 0)": [33, 52, 95, 101, 103, 107, 124, 155, 155, 170, 180, 188, 194, 197, 203, 215, 241, 269, 288, 295, 428, 447, 514, 521, 528, 536, 608, 612, 794, 795, 832, 836, 906, 910, 1331, 1336, 1454, 1469, 1597, 1620, 1636, 1724], "q = (1/2, 1/2, 1/2)": [43, 43, 62, 62, 102, 102, 138, 138, 139, 139, 175, 175, 198, 198, 213, 213, 248, 248, 269, 269, 440, 440, 530, 530, 531, 531, 608, 608, 800, 800, 833, 833, 906, 906, 1344, 1344, 1462, 1462, 1608, 1608, 1628, 1628], "q = (0, 1/2, 1/2)": [47, 47, 104, 104, 109, 109, 125, 125, 170, 170, 177, 177, 187, 187, 215, 215, 246, 246, 291, 291, 441, 441, 528, 528, 529, 529, 610, 610, 799, 799, 833, 833, 907, 907, 1335, 1335, 1461, 1461, 1633, 1633, 1645, 1645], "q = (0, 0, 1/2)": [59, 59, 73, 73, 119, 119, 131, 131, 151, 151, 183, 183, 194, 194, 216, 216, 258, 258, 293, 293, 437, 437, 526, 526, 530, 530, 609, 609, 794, 794, 835, 835, 908, 908, 1332, 1332, 1461, 1461, 1617, 1617, 1683, 1683], "q = (1/2, 1/2, 0)": [60, 60, 78, 78, 110, 110, 151, 151, 163, 163, 171, 171, 196, 196, 210, 210, 245, 245, 292, 292, 439, 439, 528, 528, 529, 529, 610, 610, 799, 799, 833, 833, 907, 907, 1337, 1337, 1459, 1459, 1607, 1607, 1668, 1668], "q = (0, 1/2, 0)": [61, 61, 81, 81, 87, 87, 110, 110, 164, 164, 175, 175, 201, 201, 212, 212, 247, 247, 272, 272, 438, 438, 525, 525, 533, 533, 608, 608, 804, 804, 833, 833, 906, 906, 1350, 1350, 1461, 1461, 1603, 1603, 1630, 1630], "q = (1/2, 0, 1/2)": [64, 64, 74, 74, 110, 110, 127, 127, 158, 158, 180, 180, 183, 183, 217, 217, 252, 252, 270, 270, 439, 439, 521, 521, 539, 539, 608, 608, 799, 799, 835, 835, 907, 907, 1345, 1345, 1461, 1461, 1615, 1615, 1624, 1624]}, "dispersion_cm-1": {"(ζ, 0, 0)": {"ζ = 0": [0, 0, 0, 82, 94, 99, 105, 127, 128, 171, 182, 184, 192, 196, 220, 226, 245, 250, 282, 315, 436, 447, 508, 514, 524, 542, 603, 612, 793, 797, 832, 836, 906, 909, 1335, 1349, 1453, 1470, 1611, 1622, 1627, 1724], "ζ = 1/4*": [37, 40, 82, 100, 112, 114, 117, 121, 121, 166, 173, 182, 194, 206, 212, 220, 246, 266, 286, 299, 437, 441, 513, 516, 526, 540, 607, 610, 794, 796, 832, 836, 908, 908, 1333, 1342, 1454, 1469, 1606, 1623, 1627, 1725], "ζ = 1/2": [33, 52, 95, 101, 103, 107, 124, 155, 155, 170, 180, 188, 194, 197, 203, 215, 241, 269, 288, 295, 428, 447, 514, 521, 528, 536, 608, 612, 794, 795, 832, 836, 906, 910, 1331, 1336, 1454, 1469, 1597, 1620, 1636, 1724]}, "(0, ζ, 0)": {"ζ = 0": [0, 0, 0, 83, 88, 94, 105, 123, 151, 170, 182, 185, 192, 196, 217, 242, 245, 250, 262, 288, 438, 444, 508, 514, 537, 542, 603, 612, 797, 808, 832, 836, 906, 909, 1341, 1359, 1453, 1470, 1608, 1611, 1622, 1627], "ζ = 1/4*": [33, 53, 54, 77, 89, 92, 102, 124, 156, 161, 179, 188, 191, 200, 213, 231, 248, 248, 265, 282, 437, 442, 516, 518, 535, 540, 605, 611, 800, 807, 832, 835, 906, 908, 1344, 1356, 1455, 1467, 1606, 1606, 1626, 1629], "ζ = 1/2": [61, 61, 81, 81, 87, 87, 110, 110, 164, 164, 175, 175, 201, 201, 212, 212, 247, 247, 272, 272, 438, 438, 525, 525, 533, 533, 608, 608, 804, 804, 833, 833, 906, 906, 1350, 1350, 1461, 1461, 1603, 1603, 1630, 1630]}, "(0, 0, ζ)": {"ζ = 0": [0, 0, 0, 82, 90, 94, 105, 124, 128, 172, 182, 184, 192, 196, 226, 230, 245, 250, 282, 294, 436, 448, 508, 524, 531, 542, 603, 612, 793, 799, 832, 836, 906, 909, 1335, 1341, 1453, 1470, 1611, 1622, 1627, 1713], "ζ = 1/4*": [33, 38, 91, 95, 101, 105, 114, 116, 127, 164, 169, 186, 189, 206, 223, 223, 244, 268, 285, 291, 435, 443, 516, 524, 529, 540, 607, 610, 794, 797, 833, 836, 907, 908, 1333, 1337, 1456, 1467, 1614, 1617, 1650, 1706], "ζ = 1/2": [59, 59, 73, 73, 119, 119, 131, 131, 151, 151, 183, 183, 194, 194, 216, 216, 258, 258, 293, 293, 437, 437, 526, 526, 530, 530, 609, 609, 794, 794, 835, 835, 908, 908, 1332, 1332, 1461, 1461, 1617, 1617, 1683, 1683]}}, "density_of_states": {"bin_width_cm-1": 100, "percent_of_modes": [10, 22, 15, 0, 5, 10, 5, 3, 6, 5, 0, 0, 0, 5, 5, 0, 9, 0]}, "mean_frequency_cm-1": 588, "mean_frequency_by_element_cm-1": {"Cd": 120, "C": 968, "O": 515}, "debye_temperature_of_the_mean_frequency_K": 1128, "widest_gap_cm-1": 421, "branch_groups": [{"branches": 20, "range_cm-1": [0, 315], "kinetic_energy_percent": {"O": 59, "Cd": 30, "C": 11}}, {"branches": 2, "range_cm-1": [428, 449], "kinetic_energy_percent": {"O": 93}}, {"branches": 4, "range_cm-1": [508, 550], "kinetic_energy_percent": {"O": 60, "C": 39}}, {"branches": 2, "range_cm-1": [603, 614], "kinetic_energy_percent": {"O": 84, "C": 16}}, {"branches": 2, "range_cm-1": [793, 808], "kinetic_energy_percent": {"O": 76, "C": 24}}, {"branches": 2, "range_cm-1": [832, 836], "kinetic_energy_percent": {"C": 88, "O": 12}}, {"branches": 2, "range_cm-1": [904, 910], "kinetic_energy_percent": {"O": 75, "C": 25}}, {"branches": 2, "range_cm-1": [1331, 1359], "kinetic_energy_percent": {"O": 54, "C": 46}}, {"branches": 2, "range_cm-1": [1453, 1470], "kinetic_energy_percent": {"C": 65, "O": 34}}, {"branches": 4, "range_cm-1": [1597, 1741], "kinetic_energy_percent": {"C": 72, "O": 28}}], "zero_point_energy_meV_per_atom": 109.4, "vibrational_free_energy_meV_per_atom": {"50 K": 109, "100 K": 107, "200 K": 98, "298 K": 82, "600 K": 4, "1000 K": -147}, "vibrational_entropy_J_per_K_mol_atoms": {"50 K": 1.8, "100 K": 5.7, "200 K": 12.6, "298 K": 18.2, "600 K": 30.6, "1000 K": 41.6}, "isochoric_heat_capacity_J_per_K_mol_atoms": {"50 K": 3.5, "100 K": 7.7, "200 K": 12.4, "298 K": 15.3, "600 K": 20.2, "1000 K": 22.7}, "isochoric_specific_heat_at_298_K_J_per_g_K": 0.533, "mean_on_site_force_constant_N_per_m": {"Cd": 136, "C": 869, "O": 426}, "rms_displacement_along_one_axis_at_298_K_Å": {"Cd": 0.106, "C": 0.095, "O": 0.115}, "rms_displacement_along_one_axis_at_0_K_Å": {"Cd": 0.041, "C": 0.054, "O": 0.064}, "rms_displacement_by_axis_at_298_K_Å": {"Cd": {"a": 0.116, "b": 0.111, "c": 0.114}, "C": {"a": 0.094, "b": 0.101, "c": 0.102}, "O": {"a": 0.12, "b": 0.122, "c": 0.128}}}, "structure": {"cell": {"a": 5.829, "b": 5.295, "c": 6.356, "beta": 122.77}, "sites": [["Cd", "2a", 0, 0, 0], ["C", "4e", 0.4552, 0.1209, 0.5382], ["O", "4e", 0.2121, 0.1941, 0.3909], ["O", "4e", 0.3741, 0.7284, 0.7625]], "relaxed_in": "r²SCAN", "starting_structure": "a measured one from the Crystallography Open Database"}, "ground_state": {"method": "r²SCAN", "program": "dft", "energy_above_hull_meV_per_atom": 86, "magnetic_order": "none"}, "notes_on_the_results": {"notes": ["The zone's boundary is listed only where a wave doubles the cell. The softest mode there has 80% of its kinetic energy on Cd and 18% on O. Cd moves furthest."]}, "run_times": {"this_property": ["r²SCAN single point, 105 runs: from 10 s (14 atoms, 64 k-points) to 26 s (28 atoms, 32 k-points) on 4 vCPUs (AMD EPYC), summing to 37 min.", "r²SCAN DFPT permittivity and Born charges with their ground state (14 atoms, 64 k-points, further k-points of its own for the field's response): 9 s on 16 vCPUs (AMD EPYC).", "phonopy, phonon spectrum and thermal properties from given force constants (14 atoms): 5 s on 4 vCPUs (AMD EPYC).", "phonopy, phonon density of states from given force constants (14 atoms): 3 s on 4 vCPUs (AMD EPYC).", "phonopy, phonon dispersion from given force constants (14 atoms): 2 s on 4 vCPUs (AMD EPYC).", "Together these used 2.5 vCPU-hours."]}}